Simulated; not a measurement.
{"formula": "TaNb14Sn", "space_group": "P4/mmm", "property": "plasma frequency and Fermi velocity", "method": {"name": "r²SCAN", "program": "The DFT code and BoltzTraP2 26.3.1", "known_error": "In our tests on 28 metals, its plasma frequencies missed the measured ones by 13% in the median and were mostly too high, most of all in the magnets Fe and FeSn, at 1.7 and 2.6 times the measured."}, "notes": ["BoltzTraP2 interpolated the bands from 484 irreducible k-points. The sums over the Fermi surface are at 300 K, without spin–orbit coupling. The plasma frequency is Drude's, unscreened. All electrons are taken to have one mean free path λ, which isn't calculated. Correlations that make electrons heavier are left out."], "values": {"plasma_frequency_eV": 5.21, "rms_fermi_velocity_1e5_m_per_s": 4.01, "resistivity_times_mean_free_path_1e-16_ohm_m2": 7.84, "lowest_plasma_frequency_eV": 5.21, "highest_plasma_frequency_eV": 5.22, "resistivity_times_mean_free_path_along_best_axis_1e-16_ohm_m2": 7.66, "resistivity_times_mean_free_path_along_worst_axis_1e-16_ohm_m2": 7.93}, "structure": {"cell": {"a": 6.633, "c": 6.644}, "sites": [["Ta", "1a", 0, 0, 0], ["Nb", "1b", 0, 0, 0.5], ["Nb", "1d", 0.5, 0.5, 0.5], ["Nb", "2e", 0, 0.5, 0.5], ["Nb", "2f", 0, 0.5, 0], ["Nb", "8r", 0.2448, 0.2448, 0.2561], ["Sn", "1c", 0.5, 0.5, 0]], "relaxed_in": "r²SCAN", "starting_structure": "a calculated one from the Alexandria database"}, "ground_state": {"method": "r²SCAN", "program": "dft", "energy_above_hull_meV_per_atom": 35, "magnetic_order": "none"}, "notes_on_the_results": {"notes": ["The plasma frequency is 5.21 eV in the ab plane and 5.22 along c, with a root mean square of 5.21. On their own k-mesh, these sums have 1.18 states per eV and atom at the Fermi level.", "The resistivity times λ is 7.93 × 10⁻¹⁶ Ω m² in the ab plane and 7.66 along c, with a harmonic mean of 7.84."]}, "run_times": {"this_property": ["r²SCAN single point with band energies, 7 runs (16 atoms, 150 k-points): from 9 s (bands at 36 k-points) to 49 s (bands at 320 k-points) on 16 vCPUs, summing to 3.6 min.", "BoltzTraP2, band interpolation and Boltzmann transport, 4 runs (16 atoms, 14 bands): from 2 s (36 irreducible k-points) to 8 s (484 irreducible k-points) on 4 vCPUs (AMD EPYC), summing to 18 s.", "Together these used 58 vCPU-minutes."]}}